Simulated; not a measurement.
{"formula": "Cs2Ca2BiAs", "space_group": "P4mm", "property": "refractive index and optical absorption", "method": {"name": "r²SCAN with spin–orbit coupling, by independent particles, with the shift that would give HSE06's gap without the coupling, and without excitons, local fields or phonons", "program": "dft", "known_error": "In our tests it missed 15 measured gaps of compounds of Tl, Pb or Bi by 0.4 eV on average, mostly too low, and eight refractive indices were 4% too high."}, "notes": ["Each transition is smeared by 0.1 eV, which limits how well an onset is placed.", "The remaining notes are on the crystal's structure and ground state.", "Without spin–orbit coupling, the gap in r²SCAN+rVV10 of a compound of Pb, Bi or Po can be far wider than the real one, as it is in PbTe and Bi₂Te₃.", "With spin–orbit coupling a gap in r²SCAN+rVV10 is usually too narrow, so it needn't be nearer the real one than the gap without."], "caution": "Some of these results are doubtful; see the notes after them.", "values": {"refractive_index_at_long_wavelengths": 2.55, "electronic_permittivity": 6.5, "refractive_index_at_589_nm": 3.21, "refractive_index_at_589_nm_by_polarisation": {"across c": 3.07, "along c": 3.47}, "birefringence_at_long_wavelengths": 0.026, "birefringence_at_589_nm": 0.398, "abbe_number": null, "onset_of_direct_absorption_at_1_per_μm_eV": 1.65, "onset_above_band_gap_eV": 0.24, "onset_of_direct_absorption_at_10_per_μm_eV": 2.3, "direct_absorption_at_589_nm_per_μm": 5.7, "efficiency_of_an_ideal_solar_cell_0.5_μm_thick_by_direct_absorption_percent": 25.5}, "structure": {"cell": {"a": 5.301, "c": 8.591}, "sites": [["Cs", "1a", 0, 0, 0], ["Cs", "1b", 0.5, 0.5, 0.2591], ["Ca", "2c", 0.5, 0, 0.6493], ["Bi", "1a", 0, 0, 0.4425], ["As", "1b", 0.5, 0.5, 0.8107]], "relaxed_in": "r²SCAN+rVV10", "starting_structure": "a calculated one from the Open Quantum Materials Database"}, "ground_state": {"method": "r²SCAN+rVV10", "program": "dft", "energy_above_hull_meV_per_atom": 14, "magnetic_order": "none"}, "notes_on_the_results": {"notes": ["Every transition is moved up by 0.09 eV, which without the coupling would make the least direct gap 1.87 eV, as in HSE06. The coupling narrows r²SCAN's least direct gap by 0.42 eV, to 1.35 eV, which the shift makes 1.45 eV. It narrows r²SCAN's band gap by 0.42 eV, and the same change turns the 1.83 eV in HSE06 into 1.41 eV.", "Some polarisation reaches 1 per μm at 1.58 eV, and at 1.92 eV all of them do, a spread of 0.34 eV. By axis, it is first reached at 1.58 eV across c and 1.92 eV along c.", "Up to 8 eV, the mean ε₂, smoothed by 0.1 eV, has a peak of 10 at 3.4 eV.", "Light of 589 nm lies above the direct gap, so the index there is the real part of a complex one, which we haven't tested and which can change fast with the wavelength. The mean index rises by 0.3246 from 656 to 486 nm, for an Abbe number of 6.8, which doesn't count, since the crystal absorbs at or near those wavelengths.", "Sunlight (AM1.5G) offers 32.5 mA/cm² above the band gap of 1.41 eV, of which a film 500 nm thick on a mirror, with no reflection at its front, absorbs 25.1. With only the radiative loss of a perfect absorber with that gap, a film's efficiency would be 25.5%.", "Without the coupling, by the same functional and shift, absorption would reach 1 per μm at 1.98 eV, which is 0.15 eV above its band gap of 1.83 eV; the spread between polarisations would be 0.31 eV; at 589 nm the absorption would be 2.1 per μm and the index 3.09; a film's efficiency would be 21.6%."]}, "run_times": {"this_property": ["r²SCAN single point, 2 runs (6 atoms): 7 s (36 k-points) and 13 s (150 k-points) on 4 vCPUs (Intel Xeon).", "r²SCAN single point with band energies, 2 runs (6 atoms, 36 k-points): 12 s (bands at 12 k-points) and 21 s (bands at 46 k-points) on 4 vCPUs (Intel Xeon).", "HSE06 single point with band energies (6 atoms, 75 k-points, bands at 5 k-points): 26 s on 16 vCPUs (Intel Xeon).", "r²SCAN+SOC single point with band energies (6 atoms, 36 k-points, with a search for the band edges over many further k-points): 15 s on 16 vCPUs (Intel Xeon).", "r²SCAN+SOC single point with independent-particle optics (6 atoms, 75 k-points, 9,375-point k-mesh for the optics, 170 bands): 9.5 min on 16 vCPUs (AMD EPYC).", "r²SCAN single point with independent-particle optics (6 atoms, 75 k-points, 9,375-point k-mesh for the optics, 85 bands): 1.7 min on 16 vCPUs (Intel Xeon).", "r²SCAN single point with independent-particle optics (6 atoms, 64 k-points, 85 bands, k·p interpolation between the k-points): 54 s on 4 vCPUs (Intel Xeon).", "Together these used 3.3 vCPU-hours."]}}